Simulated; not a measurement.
{"formula": "RbAuPuSe3", "space_group": "Cmcm", "property": "refractive index and optical absorption", "method": {"name": "r²SCAN+rVV10 by independent particles, moved to HSE06's gap, without excitons, local fields, phonons or spin–orbit coupling", "program": "dft", "known_error": "We have no test on magnets, and in our tests on 54 other crystals with direct gaps over 1.2 eV, it missed the refractive index measured below the gap by 3% on average."}, "notes": ["In a magnet one shift for all transitions is crude, and those within an ion's own shell, which colour many such crystals, are missing. With Pu, spin–orbit coupling could lower the edge by anything from almost nothing to about 1.2 eV, and no value from this spectrum is corrected for that. If p, d or f levels of Au and Pu form a band edge, spin–orbit coupling mixes them, which can brighten a weak or forbidden transition, though not one that parity forbids, and can shrink the spread between polarisations. r²SCAN+rVV10 misplaces the f levels of Pu, so the transitions from or to them are unreliable.", "Spin–orbit coupling, which is left out, splits a partly filled f shell, and may change the gap and this spectrum markedly.", "The onsets share the error of HSE06's gap. We have no test on such magnets, and in our tests on four magnetic dioxides of actinides HSE06 missed the measured gap by 0.3 eV on average.", "The remaining notes are on the crystal's structure and ground state.", "A partly filled 5f shell has several states in r²SCAN, and a calculation can end in one that is up to 0.1 eV per atom above the lowest, with another gap and another ranking of the magnetic orders.", "r²SCAN puts the filled 5f levels of plutonium too high and the empty ones too low, so the real gap may be much wider than r²SCAN's.", "r²SCAN+rVV10 can choose the wrong magnetic order, or give one to a crystal that really has none."], "caution": "Some of these results are doubtful; see the notes after them.", "values": {"refractive_index_at_long_wavelengths": 3.06, "electronic_permittivity": 9.53, "refractive_index_at_589_nm": 2.12, "refractive_index_at_589_nm_by_polarisation": {"along a": 2.34, "along b": 2.66, "along c": 1.36}, "birefringence_at_long_wavelengths": 0.989, "birefringence_at_589_nm": 1.299, "abbe_number": null, "onset_of_direct_absorption_at_1_per_μm_eV": 0.91, "onset_above_band_gap_eV": 0.38, "onset_of_direct_absorption_at_10_per_μm_eV": 1.37, "direct_absorption_at_589_nm_per_μm": 15, "efficiency_of_an_ideal_solar_cell_0.5_μm_thick_by_direct_absorption_percent": 12.4}, "structure": {"cell": {"a": 4.211, "b": 14.833, "c": 10.72}, "sites": [["Rb", "4c", 0, 0.2522, 0.25], ["Au", "4c", 0, 0.547, 0.25], ["Pu", "4a", 0, 0, 0], ["Se", "4c", 0, 0.9352, 0.25], ["Se", "8f", 0, 0.3729, 0.5405]], "relaxed_in": "r²SCAN+rVV10", "starting_structure": "a calculated one from the Alexandria database"}, "ground_state": {"method": "r²SCAN+rVV10", "program": "dft", "energy_above_hull_meV_per_atom": 0, "magnetic_order": "antiferromagnetic", "kind_of_order_is_decided_in_this_method": false}, "notes_on_the_results": {"notes": ["Every transition is moved up by 0.42 eV, which makes the least direct gap 0.84 eV, as in HSE06. The band gap in HSE06 is 0.53 eV, and without phonons nothing is absorbed between the two.", "The transition across r²SCAN+rVV10's least direct gap is forbidden or nearly so: its Kane energy 2|p|²/m is under 0.01 eV. The first transition at that point whose mean Kane energy is 1 eV or more lies 3.03 eV higher.", "Some polarisation reaches 1 per μm at 0.89 eV, and at 1.36 eV all of them do, a spread of 0.47 eV. By axis, it is first reached at 0.89 eV along a, 1.36 eV along b and 0.93 eV along c.", "Up to 8 eV, the mean ε₂, smoothed by 0.1 eV, has peaks of 9.4 at 1.5 eV and 7.0 at 4.7 eV.", "Light of 589 nm lies above the direct gap, so the index there is the real part of a complex one, which we haven't tested and which can change fast with the wavelength. The mean index rises by 0.2517 from 656 to 486 nm, for an Abbe number of 4.4, which doesn't count, since the crystal absorbs at or near those wavelengths.", "The mean indices, the absorption, its onsets and the efficiency are from n and k averaged over the three principal polarisations, whose permittivities are the eigenvalues of the complex tensor. The electronic permittivity is the mean of those eigenvalues in the static limit, and so needn't be the mean index squared. At 589 nm the three polarisations have indices of 1.36, 2.34 and 2.66, and coefficients 4πk/λ of 27, 12 and 6.4 per μm. Where the polarisations differ much, a real film or powder can be far from their mean, depending on its grains' size and orientation.", "Sunlight (AM1.5G) offers 66.0 mA/cm² above the band gap of 0.53 eV, of which a film 500 nm thick on a mirror, with no reflection at its front, absorbs 51.9 by direct transitions. With only the radiative loss of a perfect absorber with that gap, a film's efficiency would be 12.4%.", "The remaining notes are on the crystal's structure and ground state.", "The ground state's moments on plutonium are the spins alone, without the orbital moments that spin–orbit coupling brings. The real moments on plutonium, and their order, may be quite different, or they may vanish.", "Against the structure on which the magnetic orders were first compared, the lowest one's relaxation strains the crystal by up to 1.2% and shifts atoms by up to 0.06 Å.", "The ground state's band edges weren't searched for again with spin–orbit coupling, so its gap with that may be too wide."]}, "run_times": {"this_property": ["HSE06 single point with band energies, 3 runs (24 atoms, 12 k-points, bands at 6 k-points, spin-polarised): 44 to 49 min each on 32 vCPUs (Intel Xeon), summing to 2.3 h.", "PBEsol+U single point, with its SCF unconverged (24 atoms, 6 k-points, spin-polarised): 6.6 min on 4 vCPUs (Intel Xeon).", "PBEsol+U single point, 2 runs (24 atoms, 6 k-points, spin-polarised): 1.7 to 4.6 min each on 4 vCPUs (Intel Xeon).", "PBEsol+U search for the lowest filling of the orbitals (24 atoms, 6 k-points, spin-polarised, light settings): 7.4 min on 4 vCPUs (Intel Xeon).", "r²SCAN+rVV10 single point with independent-particle optics, 2 runs (24 atoms, 60 k-points, spin-polarised): 4.2 min (1 k-point for the optics, 79 empty bands) and 37 min (167 empty bands, k·p interpolation between the k-points) on 16 vCPUs.", "Together these used 85 vCPU-hours."]}}